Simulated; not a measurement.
{"formula": "Ti2RuIn", "space_group": "P4/mmm", "property": "optical response and colour of a metal", "method": {"name": "r²SCAN", "program": "dft", "known_error": "In our tests on 21 metals, its reflectance near 633 nm missed the measured one by 4 percentage points in the median, but by 19 to 28 in copper, TiN and AuAl₂, and in an earlier test by 38 in VN."}, "notes": ["The spectrum is that of independent particles, without local fields or spin–orbit coupling. The free electrons' damping isn't calculated, but taken as 0.1 eV. The transitions between bands are smeared by 0.1 eV, and their lifetimes, which would smooth peaks and dips, are left out.", "A reflectance is a flat surface's at normal incidence, and the colour is that of its mirror reflection in daylight. They and ε are means over polarisations. The film is free-standing and has that mean ε, and the sunlight is AM1.5G. The sphere is far smaller than the wavelength, and a value for a range is a mean over photon energy. The dip is the lowest clear local minimum from 390 to 750 nm, and its place is only rough.", "The lowest plasmon is taken as the first energy at which ε₁ rises through zero with an ε₂ under 2, or under 5 if that zero is sharp. The strongest peak of energy loss can lie far higher. Over 8 eV ε₁ often grazes zero, so the plasmon can be many eV wide, and another zero could have counted. Its energy hasn't been tested against measurement."], "structure": {"cell": {"a": 3.029, "c": 7.368}, "sites": [["Ti", "2g", 0, 0, 0.208], ["Ru", "1c", 0.5, 0.5, 0], ["In", "1d", 0.5, 0.5, 0.5]], "relaxed_in": "r²SCAN", "starting_structure": "a calculated one from the Alexandria database"}, "values": {"unscreened_plasma_energy_of_free_electrons_eV": 3.33, "least_unscreened_plasma_energy_over_polarisations_eV": 3.17, "polarisation_of_plasmon_and_onset": "none, as they are those of the mean ε", "lowest_plasmon_eV": 13.35, "interband_onset_eV": null, "reflectance_percent": {"450 nm": 52, "550 nm": 56, "633 nm": 61, "650 nm": 61}, "permittivity_at_633_nm": {"ε1": 2.5, "ε2": 35}, "dip_in_reflectance": {"wavelength_nm": 400, "reflectance_percent": 49}, "interband_ε2": {"0.5 eV": 33, "0.75 eV": 25, "1 eV": 26, "1.25 eV": 28, "1.5 eV": 31, "2 eV": 33, "3 eV": 18, "5 eV": 16}, "colour_CIELAB": {"L*": 80, "a*": 2, "b*": 5, "C*": 5}, "sunlight_absorbed_by_an_opaque_piece_percent": 44, "daylight_through_a_10_nm_film_percent": 17, "width_of_hyperbolic_range_eV": 0.0, "absorption_of_a_small_sphere_in_water_um2_per_um3": {"400 to 700 nm": 11, "700 to 1350 nm": 3.1}, "mean_interband_ε2_from_800_to_2500_nm": 28}, "ground_state": {"method": "r²SCAN", "program": "dft", "energy_above_hull_meV_per_atom": 109, "magnetic_order": "none"}, "notes_on_the_results": {"notes": ["The free electrons' plasma energy is 3.33 eV (3.4 across c and 3.2 along c). The mean ε₁ first rises through zero at 0.62 eV, but with an ε₂ of 32 that is too damped to count as a plasmon. The lowest zero that is sharp, or has little loss, is the plasmon at 13.35 eV.", "Up to 8 eV, the mean ε₂ of the transitions between bands has a local peak of 38 at 1.8 eV. It is already over 1 at 0.3 eV, the lowest energy that is looked at, so no onset is given. A clear window, in which it stays under 1 just above the plasmon, is looked for only where the plasmon lies under 5 eV.", "At 633 nm, depending on the polarisation, it reflects 63% across c and 58% along c, a contrast of 5 points.", "The absorption of a small sphere of it in water has no strong, clear peak between 0.5 and 5 eV, but rises to 31 μm² per μm³ by 5 eV. The sphere's plasmon needs ε₁ near −3.5 and a small ε₂.", "From 3.58 eV to 4.23 eV, ε₁ is negative for one polarisation and positive for another, and that is the widest of several such stretches. But to count as hyperbolic it has to be larger in size than ε₂ in both, and no such range is 0.05 eV wide. Within that stretch it comes nearest at 4.00 eV, where ε is 3.5 + 18i across c and −6.2 + 22i along c."]}, "run_times": {"this_property": ["r²SCAN single point with independent-particle optics (4 atoms, 784 k-points, 196-point k-mesh for the optics, 63 bands, k·p interpolation between the k-points): 29 s on 4 vCPUs (Intel Xeon)."]}}